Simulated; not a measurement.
{"formula": "Y4SnSe2S", "space_group": "Imma", "property": "optical response and colour of a metal", "method": {"name": "r²SCAN+rVV10", "program": "dft", "known_error": "In our tests on 21 metals, its reflectance near 633 nm missed the measured one by 4 percentage points in the median, but by 19 to 28 in copper, TiN and AuAl₂, and in an earlier test by 38 in VN."}, "notes": ["The spectrum is that of independent particles, without local fields or spin–orbit coupling. The free electrons' damping isn't calculated, but taken as 0.1 eV. The transitions between bands are smeared by 0.1 eV, and their lifetimes, which would smooth peaks and dips, are left out.", "A reflectance is a flat surface's at normal incidence, and the colour is that of its mirror reflection in daylight. They and ε are means over polarisations. The film is free-standing and has that mean ε, and the sunlight is AM1.5G. The sphere is far smaller than the wavelength, and a value for a range is a mean over photon energy.", "The lowest plasmon is taken as the first energy at which ε₁ rises through zero with an ε₂ under 2, or under 5 if that zero is sharp. The strongest peak of energy loss can lie far higher. Over 8 eV ε₁ often grazes zero, so the plasmon can be many eV wide, and another zero could have counted. Its energy hasn't been tested against measurement."], "structure": {"cell": {"a": 8.217, "b": 8.244, "c": 11.648}, "sites": [["Y", "8h", 0, 0.012, 0.748], ["Y", "8i", 0.244, 0.25, 0.5053], ["Sn", "4a", 0, 0, 0], ["Se", "4b", 0, 0, 0.5], ["Se", "4c", 0.25, 0.25, 0.25], ["S", "4d", 0.25, 0.25, 0.75]], "relaxed_in": "r²SCAN+rVV10", "starting_structure": "a calculated one from the Alexandria database"}, "values": {"unscreened_plasma_energy_of_free_electrons_eV": 3.46, "least_unscreened_plasma_energy_over_polarisations_eV": 3.24, "polarisation_of_plasmon_and_onset": "along a", "lowest_plasmon_eV": 16.08, "interband_onset_eV": null, "reflectance_percent": {"450 nm": 34, "550 nm": 32, "633 nm": 32, "650 nm": 32}, "permittivity_at_633_nm": {"ε1": 3.4, "ε2": 7.7}, "interband_ε2": {"0.5 eV": 36, "0.75 eV": 18, "1 eV": 8.4, "1.25 eV": 7.7, "1.5 eV": 6.9, "2 eV": 7.6, "3 eV": 7.9, "5 eV": 6.8}, "colour_CIELAB": {"L*": 64, "a*": 1, "b*": -2, "C*": 2}, "sunlight_absorbed_by_an_opaque_piece_percent": 56, "daylight_through_a_10_nm_film_percent": 48, "width_of_hyperbolic_range_eV": 0.0, "absorption_of_a_small_sphere_in_water_um2_per_um3": {"400 to 700 nm": 19, "700 to 1350 nm": 15}, "mean_interband_ε2_from_800_to_2500_nm": 13}, "ground_state": {"method": "r²SCAN+rVV10", "program": "dft", "energy_above_hull_meV_per_atom": 47, "magnetic_order": "none"}, "notes_on_the_results": {"notes": ["The free electrons' plasma energy is 3.46 eV (3.6 along a, 3.2 along b and 3.5 along c). The plasmon is given for light polarised along a, where the crystal conducts best. That polarisation's ε₁ first rises through zero at 1.39 eV, but with an ε₂ of 7.9 that is too damped to count as a plasmon. The lowest zero that is sharp, or has little loss, is the plasmon at 16.08 eV.", "Up to 8 eV, the mean ε₂ of the transitions between bands has local peaks of 8.3 at 2.7 eV and 7.1 at 5.2 eV. For light polarised along a, the ε₂ of the transitions between bands is already over 1 at 0.3 eV, the lowest energy that is looked at, so no onset is given. A clear window, in which it stays under 1 just above the plasmon, is looked for only where the plasmon lies under 5 eV.", "At 633 nm, depending on the polarisation, it reflects 34% along a, 31% along b and 30% along c, a contrast of 4 points.", "Between 0.5 and 5 eV, a small sphere of it in water absorbs with its most prominent peak at 1.41 eV, where its cross-section for each volume is 20 μm² per μm³ and ε is −2.2 + 5.3i for the polarisation that absorbs most. By 5 eV that cross-section has risen further, to 36. The sphere's plasmon needs ε₁ near −3.5 and a small ε₂.", "From 1.40 eV to 1.69 eV, ε₁ is negative for one polarisation and positive for another, and that is the widest of several such stretches. But to count as hyperbolic it has to be larger in size than ε₂ in both, and no such range is 0.05 eV wide. Within that stretch it comes nearest at 1.50 eV, where ε is 1.1 + 8.0i along a, −1.2 + 8.9i along b and −0.41 + 4.7i along c."]}, "run_times": {"this_property": ["r²SCAN+rVV10 single point with independent-particle optics (16 atoms, 192 k-points, 96-point k-mesh for the optics, 248 bands, k·p interpolation between the k-points): 99 s on 16 vCPUs (Intel Xeon)."]}}